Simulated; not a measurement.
{"formula": "Ag3Au3Zn2", "space_group": "Cmcm", "property": "orbital make-up of the electronic states", "method": {"name": "r²SCAN, with Löwdin's projections of the states", "program": "our DFT code", "known_error": "In our tests on 61 crystals, our DFT code and VASP agreed within 0.05 eV on a centre and 1 point on a share nine times in ten, but another choice of orbitals often changes a share by 10 to 60% of itself, and typically moves a centre by 0.1 eV, or by 0.3 for an early metal's d and 0.7 for a metal's p."}, "notes": ["Our DFT code projects the states on free atoms' orbitals, made orthogonal by Löwdin's method, and our own script averages over energy, so counts and shares are approximate.", "A shell's centre is the mean energy of the middle 80% of its filled states, over all its element's atoms, and its marks are the means around their 10% and 90% points. Its count includes its share of the bonds, so a formally empty shell has one too.", "In our tests against measurement (in arXiv:1505.05245 and arXiv:2007.11150), r²SCAN put the d states of Zn and Cd 1.6 to 3.2 eV too high.", "Energies are from the Fermi level, and states are counted down to −12 eV, or −17 for Zn 3d. A shell may have gaps between its marks, so its centre is a mean and needn't be a level. Weight in a distant band can pull a mark far out, and the centre too.", "Densities of states are of both spins, and are converged to about 5%, except beside narrow peaks and in dips. Those at the Fermi level are averaged over about 0.1 eV, so beside a steep edge they take in its tail.", "These states are calculated without spin–orbit coupling, which would split Au 5d."], "caution": "Some of these results are doubtful; see the notes after them.", "structure": {"cell": {"a": 4.314, "b": 9.738, "c": 13.305}, "sites": [["Ag", "4c", 0, 0.2316, 0.25], ["Ag", "8f", 0, 0.4251, 0.0932], ["Au", "4c", 0, 0.9378, 0.25], ["Au", "8f", 0, 0.1141, 0.0621], ["Zn", "8f", 0, 0.2575, 0.6135]], "relaxed_in": "r²SCAN", "starting_structure": "a calculated one from the Alexandria database"}, "values": {"filled_shells": {"Ag 4d": {"electrons_per_atom": 9.9, "centre_eV": -4.78, "lower_mark_eV": -6.3, "upper_mark_eV": -3.3}, "Au 5d": {"electrons_per_atom": 9.8, "centre_eV": -4.63, "lower_mark_eV": -6.5, "upper_mark_eV": -3.2}, "Zn 3d": {"electrons_per_atom": 10.0, "centre_eV": -7.67, "lower_mark_eV": -7.9, "upper_mark_eV": -6.6}}, "states_at_the_fermi_level_per_eV_per_atom": 0.3, "mean_states_per_eV_per_atom_in_ranges_from_the_fermi_level": {"−1.5 to 0 eV": 0.25, "−0.3 to 0 eV": 0.3, "0 to 0.3 eV": 0.29, "0 to 1.5 eV": 0.27}, "shares_at_the_fermi_level_percent": {"Au 5d": 8, "Ag 4d": 6, "the rest": 85}, "states_at_the_fermi_level_per_eV_per_atom_of_its_element": {"Ag 4d": 0.049, "Au 5d": 0.067, "Zn 3d": 0.005}}, "ground_state": {"method": "r²SCAN", "program": "our DFT code", "energy_above_hull_meV_per_atom": 61, "magnetic_order": "none"}, "notes_on_the_results": {"notes": ["Within 1.5 eV of the Fermi level the density of states, per eV and atom and averaged over about 0.1 eV, is highest (0.32) at −0.10 eV. Within 1.5 eV of the Fermi level it is lowest (0.23) at −0.65 eV.", "The rest of the states lies in shells that aren't named, such as most elements' outer s, or in no orbital, as between the atoms. At the Fermi level it is so large that the named shells are a poor description. Most metals' empty p shells aren't projected on, so their neighbours' counts and shares take in part of that weight."]}, "run_times": {"this_property": ["Our DFT code, r²SCAN single point with density of states (16 atoms, 243 k-points, 1,445-point k-mesh for the density of states): 1.9 min on 16 vCPUs (Intel Xeon)."]}}